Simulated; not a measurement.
{"what": "The passage of one Cd atom through monolayer 1H-MoTe₂ with one Mo vacancy.", "series": ["Metals through monolayer 1H-MoTe₂ with one Mo vacancy (the metal changes)", "Cd through openings in monolayer 1H-MoTe₂ (the opening changes)", "Cd through sheets with one metal vacancy (the sheet changes)"], "method": "Plane-wave PAW DFT in our DFT code, with a smooth cutoff about 450 eV, Gaussian smearing of 0.01 eV, a dipole correction and a search for lower electronic states at each minimum and top. Structures, and every value that names no other method, are from r²SCAN+rVV10 on Γ alone, at its own lattice constant. The values of HSE06+rVV10, rev-vdW-DF2, RPBE are single points at those structures, and not their own minima or saddles. HSE06's rVV10 has our DFT code's own fitted damping. RPBE has no dispersion. Each value under energies includes the change that r²SCAN+rVV10 gave on a Γ-centred 3×3 k-mesh. The periodic cell is neutral, with one guest, and the sheet free-standing, with no substrate, metal film or field. Energies are static, with no zero-point or thermal terms, and with collinear spin and no spin–orbit coupling.", "search": "The learned potential PET-MAD-S 1.6 proposed the structures: it dropped the atom on up to ten spots of each face (or of one, where they're alike) and put it at 16 random places in the sheet, all within 2.6 Å of the defect's middle, and relaxed 2 ways through, of which 1 had its minima relaxed in DFT. The minima and tops given here were then relaxed in r²SCAN+rVV10, with every atom free and the cell fixed, the tops by a climbing elastic band. The atom was also dropped into the widest channel in r²SCAN+rVV10 itself. The path is the lowest over all those hops, which may be joined through copies by symmetry. Hops that looked far lower than the highest weren't climbed. No path was tried on which the atom stays behind in place of one of the sheet's, so a lower route may exist.", "lab_check": "The barriers are unchecked, as we found no measured one for a metal's passage through a known opening. Against related measurements, mostly on supported sheets or bulk crystals, r²SCAN+rVV10 missed two of our marks. Taking a top under the free atom's energy plus 0.3 eV as passable, it gave 4 of 5 reported outcomes (3 of them inferred with DFT's help), but not the only one that was blocked, Au at bilayer silica. For K on graphene it gave a binding 46% (0.46 eV) stronger, and a height just over 7% lower, than those on graphite, against marks of 25% and 7%. It met our marks on 6 bond lengths in graphene's holes (1.2% off on average; 4 are EXAFS fits of N-doped carbon powders) and on adatoms' sites and magnetism (5 of 6 right, but not Co's site).", "known_errors": "The search can miss a lower path or minimum. A second one, with other random starts and twice the effort, moved 5 of 58 random cases' barriers by over 0.1 eV: one down by 0.4 eV (53%), and four up by 8 to 14%. Another learned potential led DFT to a barrier over 0.1 eV lower in 2 of 27 (by 4 to 5%), and to such a deeper minimum in 1 of 28 (by 7% of its binding). Cells about twice as large moved 10 barriers by 0.05 eV on average (1.5% of their mean, but 45% of the smallest), and their binding energies by up to 7%, though the cases that depend most on the k-mesh weren't among them. In 4 cases VASP, on the same structures, differed by up to 0.02 eV in the barrier (at most 8%) and up to 0.13 eV in the binding energy (29% of that one).", "definitions": "A minimum counts if the guest has pulled none of the sheet's atoms from its place and lies within 3.4 Å of the defect's axis, or else only where no other was found. A landing is the lowest such one that an atom dropped from that side relaxed into, which can lie within the sheet, or at which the proposed paths stopped at over 2.3 Å from the middle on that side, if the way from there has the same top. A barrier is the path's top over that landing, so it leaves out the energy to get away again afterwards. The binding energy is the free atom's and the empty sheet's, less that of the deepest minimum that counts, which needn't lie on the path. A height is over the sheet's middle plane, as that lies about the atom. The solid metal is hcp Cd.", "empty_sheet": {"cell": "Te42Mo20", "unstrained_lattice_constant_A": 3.54, "faces_are_alike": true, "widest_straight_channel_radius_to_the_nuclei_A": 2.06, "cell_moment_muB": {"r²SCAN+rVV10": 4.0, "HSE06+rVV10": 4.0, "rev-vdW-DF2": 4.0, "RPBE": 4.0}, "highest_filled_and_lowest_empty_level_from_the_upper_vacuum_eV": {"r²SCAN+rVV10": [-4.87, -4.43], "HSE06+rVV10": [-5.09, -4.28]}, "about": "This is the lowest form that was found from starts near the plain cut. One whose atoms have hopped to other sites could be lower.", "largest_move_as_the_opening_relaxed_A": 0.32}, "free_atom_moment_muB": {"r²SCAN+rVV10": 0.0, "HSE06+rVV10": 0.0, "rev-vdW-DF2": 0.0, "RPBE": 0.0}, "outcome": "A trap lies on the path, out of which the atom has to climb about 1.6 eV in r²SCAN+rVV10, more than the barrier from above. In r²SCAN+rVV10 the cell's moment is 4 μB at the upper landing and 2 at the top, so the barrier assumes that the spin changes freely on the way.", "energies": {"barrier_from_above_eV": {"r²SCAN+rVV10": 0.34, "HSE06+rVV10": 0.37, "rev-vdW-DF2": 0.37, "RPBE": 0.43}, "binding_energy_eV": {"r²SCAN+rVV10": 1.8, "HSE06+rVV10": 2.02, "rev-vdW-DF2": 1.08, "RPBE": 0.47}, "top_over_the_free_atom_eV": {"r²SCAN+rVV10": -0.18, "HSE06+rVV10": -0.19, "rev-vdW-DF2": 0.04, "RPBE": 0.52}, "top_over_the_deepest_minimum_eV": {"r²SCAN+rVV10": 1.62, "HSE06+rVV10": 1.83, "rev-vdW-DF2": 1.12, "RPBE": 0.98}, "deepest_minimum_over_the_solid_metal_eV": {"r²SCAN+rVV10": -0.47}, "top_over_the_solid_metal_eV": {"r²SCAN+rVV10": 1.15}, "deepest_minimum_over_an_adatom_on_the_perfect_sheet_eV": {"r²SCAN+rVV10": -1.55, "HSE06+rVV10": -1.74, "rev-vdW-DF2": -0.91, "RPBE": -0.61}, "top_over_an_adatom_on_the_perfect_sheet_eV": {"r²SCAN+rVV10": 0.07, "HSE06+rVV10": 0.09, "rev-vdW-DF2": 0.21, "RPBE": 0.37}}, "agreement": {"barrier_from_above": "The 4 functionals span 0.09 eV (26% of r²SCAN+rVV10's value), and agree on the sign.", "binding_energy": "The 4 functionals span 1.55 eV (86% of r²SCAN+rVV10's value), and agree on the sign.", "top_over_the_free_atom": "The 4 functionals span 0.71 eV (394% of r²SCAN+rVV10's value), and differ in sign."}, "landing_from_above": {"height_A": 4.04, "nearest_neighbours_A": {"Te": [2.98]}, "guest_hirshfeld_moment_muB": 0.11, "guest_bader_charge_e": 0.23, "largest_move_of_a_sheet_atom_A": 0.08, "cell_moment_muB": {"r²SCAN+rVV10": 4.0, "HSE06+rVV10": 4.0, "rev-vdW-DF2": 4.0, "RPBE": 4.0}, "highest_filled_and_lowest_empty_level_from_the_upper_vacuum_eV": {"r²SCAN+rVV10": [-4.7, -4.26], "HSE06+rVV10": [-4.89, -4.08]}}, "deepest_minimum": {"height_A": -0.0, "nearest_neighbours_A": {"Te": [2.88, 2.88, 2.89, 2.89, 2.92, 2.92]}, "guest_hirshfeld_moment_muB": 0.07, "guest_bader_charge_e": 0.56, "largest_move_of_a_sheet_atom_A": 0.49, "cell_moment_muB": {"r²SCAN+rVV10": 4.0, "HSE06+rVV10": 4.0, "rev-vdW-DF2": 4.0, "RPBE": 4.0}, "highest_filled_and_lowest_empty_level_from_the_upper_vacuum_eV": {"r²SCAN+rVV10": [-4.77, -4.62], "HSE06+rVV10": [-4.97, -4.58]}}, "top_of_the_path": {"height_A": 3.57, "nearest_neighbours_A": {"Te": [2.82, 3.02, 3.02]}, "guest_hirshfeld_moment_muB": 0.0, "guest_bader_charge_e": 0.33, "largest_move_of_a_sheet_atom_A": 0.55, "cell_moment_muB": {"r²SCAN+rVV10": 2.0, "HSE06+rVV10": 2.0, "rev-vdW-DF2": 2.0, "RPBE": 2.0}, "highest_filled_and_lowest_empty_level_from_the_upper_vacuum_eV": {"r²SCAN+rVV10": [-4.75, -4.4], "HSE06+rVV10": [-4.97, -4.38]}, "energy_of_bending_the_sheet_alone_eV": 0.66}, "path": {"about": "From above to below, in r²SCAN+rVV10, without the finer mesh. Energies count from the landing from above, and the images' include the smearing's entropy.", "steps": [{"minimum_eV": 0.0, "height_A": 4.04, "nearest_neighbours_A": {"Te": [2.98]}}, {"hop": "climbed", "top_eV": 0.1, "images_height_A": [4.04, 4.06, 4.06, 4.06, 4.07], "images_eV": [0.0, 0.02, 0.1, 0.05, 0.04], "images_cell_moment_muB": [4.0, 4.0, 4.0, 2.0, 2.0]}, {"minimum_eV": 0.04, "height_A": 4.07, "nearest_neighbours_A": {"Te": [3.0]}}, {"hop": "climbed", "top_eV": 0.35, "images_height_A": [4.07, 4.32, 4.32, 3.57, 2.78, 2.12, 1.16, 0.43, -0.0], "images_eV": [0.04, 0.06, 0.25, 0.35, 0.15, -0.27, -0.73, -1.1, -1.28], "images_cell_moment_muB": [2.0, 4.0, 4.0, 2.0, 0.0, 0.0, 2.0, 4.0, 4.0]}, {"minimum_eV": -1.28, "height_A": -0.0, "nearest_neighbours_A": {"Te": [2.88, 2.88, 2.89, 2.89, 2.92, 2.92]}}, {"hop": "a copy of another by symmetry", "top_eV": 0.35, "images_height_A": [0.0, -0.43, -1.16, -2.12, -2.78, -3.57, -4.32, -4.32, -4.07], "images_eV": [-1.28, -1.1, -0.73, -0.27, 0.15, 0.35, 0.25, 0.06, 0.04], "images_cell_moment_muB": [4.0, 4.0, 2.0, 0.0, 0.0, 2.0, 4.0, 4.0, 2.0]}, {"minimum_eV": 0.04, "height_A": -4.07, "nearest_neighbours_A": {"Te": [3.0]}}, {"hop": "a copy of another by symmetry", "top_eV": 0.1, "images_height_A": [-4.07, -4.06, -4.06, -4.06, -4.04], "images_eV": [0.04, 0.05, 0.1, 0.02, 0.0], "images_cell_moment_muB": [2.0, 2.0, 4.0, 4.0, 4.0]}, {"minimum_eV": 0.0, "height_A": -4.04, "nearest_neighbours_A": {"Te": [2.98]}}], "crosses_this_far_from_the_axis_A": 0.1}, "structures": {"about": "Cartesian positions in Å, from r²SCAN+rVV10, of the guest and of 24 of the sheet's atoms about its way.", "cell": [[15.928, 3.065, 0.0], [-10.619, 12.261, 0.0], [0.0, 0.0, 18.0]], "empty": ["Te 1.80 -1.00 1.67", "Te 1.80 -1.00 -1.67", "Mo -1.86 3.22 0.00", "Te 0.00 1.91 1.51", "Te 0.00 1.90 -1.51", "Te -1.76 5.14 1.86", "Te -1.76 5.14 -1.86", "Mo 3.71 -0.03 0.00", "Te 5.37 -1.05 1.85", "Te 5.37 -1.05 -1.85", "Mo 1.85 3.23 0.00", "Te 3.54 2.03 1.79", "Te 3.54 2.03 -1.79", "Te 1.76 5.15 1.86", "Te 1.76 5.15 -1.86", "Mo -1.83 -3.14 0.00", "Te 0.00 -4.06 1.80", "Te 0.00 -4.06 -1.80", "Mo -3.72 -0.03 0.00", "Te -1.80 -1.00 1.67", "Te -1.80 -1.00 -1.67", "Te -3.55 2.03 1.79", "Te -3.55 2.03 -1.79", "Mo 1.83 -3.14 0.00"], "landing_from_above": ["Cd 0.00 3.40 4.04", "Te 1.80 -1.04 1.70", "Te 1.79 -1.00 -1.68", "Mo -1.84 3.22 0.02", "Te 0.00 1.86 1.49", "Te 0.00 1.96 -1.56", "Te -1.78 5.17 1.85", "Te -1.76 5.15 -1.84", "Mo 3.68 -0.04 0.01", "Te 5.36 -1.05 1.85", "Te 5.35 -1.04 -1.85", "Mo 1.84 3.22 0.02", "Te 3.54 2.03 1.80", "Te 3.53 2.04 -1.77", "Te 1.78 5.18 1.85", "Te 1.77 5.15 -1.84", "Mo -1.83 -3.15 -0.01", "Te 0.01 -4.07 1.79", "Te 0.00 -4.06 -1.81", "Mo -3.69 -0.05 0.01", "Te -1.81 -1.03 1.70", "Te -1.79 -1.00 -1.68", "Te -3.54 2.02 1.80", "Te -3.53 2.03 -1.77", "Mo 1.83 -3.15 -0.01"], "deepest_minimum": ["Cd 0.14 0.05 0.00", "Te 1.97 -1.18 1.86", "Te 1.97 -1.17 -1.86", "Mo -1.83 3.25 0.00", "Te -0.05 2.27 1.84", "Te -0.05 2.27 -1.84", "Te -1.79 5.20 1.85", "Te -1.79 5.20 -1.85", "Mo 3.68 -0.06 0.00", "Te 5.38 -1.04 1.83", "Te 5.38 -1.04 -1.83", "Mo 1.78 3.21 0.00", "Te 3.50 2.02 1.77", "Te 3.50 2.02 -1.77", "Te 1.78 5.18 1.83", "Te 1.78 5.18 -1.83", "Mo -1.88 -3.20 0.00", "Te 0.02 -4.07 1.77", "Te 0.02 -4.07 -1.77", "Mo -3.73 -0.04 0.00", "Te -1.90 -1.08 1.75", "Te -1.90 -1.08 -1.75", "Te -3.53 2.04 1.77", "Te -3.53 2.04 -1.77", "Mo 1.91 -3.20 0.00"], "top_of_the_path": ["Cd 0.00 0.49 3.51", "Te 2.03 -1.17 2.01", "Te 1.65 -0.97 -1.47", "Mo -1.89 3.27 -0.16", "Te 0.00 1.74 0.99", "Te 0.00 2.27 -1.91", "Te -1.74 5.12 1.77", "Te -1.81 5.23 -1.96", "Mo 3.65 -0.03 0.05", "Te 5.38 -1.03 1.86", "Te 5.32 -1.04 -1.79", "Mo 1.88 3.27 -0.16", "Te 3.48 2.08 1.75", "Te 3.56 1.98 -1.84", "Te 1.74 5.12 1.77", "Te 1.81 5.24 -1.95", "Mo -1.83 -3.16 0.13", "Te 0.00 -4.11 1.91", "Te 0.01 -4.03 -1.68", "Mo -3.66 -0.04 0.04", "Te -2.03 -1.17 2.00", "Te -1.66 -0.97 -1.48", "Te -3.49 2.06 1.74", "Te -3.57 1.98 -1.84", "Mo 1.84 -3.16 0.13"]}, "run_times": ["relaxation with r²SCAN+rVV10 in our DFT code (3 atoms): 9 s on 8 vCPUs (AMD EPYC).", "starting structures, relaxed by the learned potential PET-MAD-S 1.6 (62 atoms): 40 s on 4 vCPUs (AMD EPYC).", "r²SCAN+rVV10 relaxations in our DFT code, with searches for lower electronic states, 27 runs (62 to 63 atoms): 270 to 3,576 s each on 16 vCPUs (AMD EPYC, Intel Xeon).", "a search for resting places and paths, by the learned potential PET-MAD-S 1.6 (63 atoms): 218 s on 8 vCPUs (AMD EPYC).", "r²SCAN+rVV10 climbing elastic band in our DFT code, with a search for lower electronic states at its top, 2 runs (63 atoms): 994 to 6,422 s each on 16 vCPUs (AMD EPYC, Intel Xeon).", "single points in our DFT code, with searches for lower electronic states, by r²SCAN+rVV10, rev-vdW-DF2, RPBE, 5 runs (1 to 63 atoms): 18 to 5,147 s each on 16 vCPUs (AMD EPYC, Intel Xeon).", "HSE06+rVV10 single point in our DFT code, started from r²SCAN+rVV10's, with searches for lower electronic states, 3 runs (63 atoms): 84 to 127 s each on one H100.", "single points in our DFT code, with searches for lower electronic states, by r²SCAN+rVV10 (62 atoms): 707 s on 16 vCPUs (AMD EPYC 9755).", "HSE06+rVV10 single point in our DFT code, started from r²SCAN+rVV10's, with searches for lower electronic states, 2 runs (1 to 62 atoms): 13 to 86 s each on one H200.", "r²SCAN+rVV10 relaxation of the solid metal in our DFT code (2 atoms): 8 s on 8 vCPUs (AMD EPYC)."]}